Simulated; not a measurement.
{"formula": "Li5MnBr8", "space_group": "Cmmm", "property": "refractive index and optical absorption", "method": {"name": "r²SCAN+U by independent particles, moved to HSE06's gap, without excitons, local fields, phonons or spin–orbit coupling", "program": "dft", "known_error": "We have no test on magnets, and in our tests on 54 other crystals with direct gaps over 1.2 eV, it missed the refractive index measured below the gap by 3% on average."}, "notes": ["HSE06 can hold up moments and open a false gap in a compound that is really a metal, as many with one d electron or a mixed valence are.", "The onsets share the error of HSE06's gap. We have no test on such magnets, and in our tests on 44 magnetic insulators of 3d metals HSE06 missed the measured gap by 0.7 eV on average.", "The remaining notes are on the crystal's structure and ground state.", "In our tests on five chlorides and bromides, the gap in r²SCAN with a U was up to 1.5 eV too narrow.", "r²SCAN+U can choose the wrong magnetic order, or give one to a crystal that really has none."], "caution": "Some of these results are doubtful; see the notes after them.", "structure": {"cell": {"a": 7.633, "b": 11.31, "c": 7.593}, "sites": [["Li", "2a", 0, 0, 0], ["Li", "8m", 0.25, 0.25, 0.2442], ["Mn", "2d", 0, 0, 0.5], ["Br", "4i", 0, 0.2496, 0], ["Br", "4j", 0, 0.243, 0.5], ["Br", "8o", 0.2329, 0, 0.2661]], "relaxed_in": "r²SCAN+U (U = 1.7 eV on Mn)", "starting_structure": "a guess, made by putting other elements into a structure that a learned potential had relaxed, and scaling its cell"}, "values": {"refractive_index_at_long_wavelengths": 2.02, "electronic_permittivity": 4.08, "refractive_index_at_589_nm": 1.68, "refractive_index_at_589_nm_by_polarisation": {"along a": 1.5, "along b": 1.66, "along c": 1.95}, "birefringence_at_long_wavelengths": 0.247, "birefringence_at_589_nm": 0.463, "abbe_number": null, "onset_of_direct_absorption_at_1_per_μm_eV": 1.65, "onset_above_band_gap_eV": 0.44, "onset_of_direct_absorption_at_10_per_μm_eV": 1.82, "direct_absorption_at_589_nm_per_μm": 13, "efficiency_of_an_ideal_solar_cell_0.5_μm_thick_by_direct_absorption_percent": 23.4}, "ground_state": {"method": "r²SCAN+U", "program": "dft", "energy_above_hull_meV_per_atom": 25, "magnetic_order": "antiferromagnetic", "kind_of_order_is_decided_in_this_method": false}, "notes_on_the_results": {"notes": ["Every transition is moved up by 0.79 eV, which makes the least direct gap 1.22 eV, as in HSE06. That is also its band gap, to within 0.02 eV.", "The transition across r²SCAN+U's least direct gap is forbidden or nearly so: its Kane energy 2|p|²/m is under 0.01 eV. The first transition at that point whose mean Kane energy is 1 eV or more lies 2.40 eV higher.", "Direct absorption that is under 1 per μm, but can still matter in a thick piece, begins at the least direct gap of 1.22 eV.", "The polarisations' onsets lie close together: their spread, from where one reaches 1 per μm to where all do, is 0.01 eV.", "Up to 8 eV, the mean ε₂, smoothed by 0.1 eV, has peaks of 3.4 at 1.9 eV, 0.88 at 3.1 eV, 1.0 at 4.2 eV and 1.0 at 5.5 eV.", "Light of 589 nm lies above the direct gap, so the index there is the real part of a complex one, which we haven't tested and which can change fast with the wavelength. The mean index doesn't rise from 656 nm to 486, where it is 2.41 and 1.83, so it has no Abbe number.", "Sunlight (AM1.5G) offers 39.4 mA/cm² above the band gap of 1.21 eV, of which a film 500 nm thick on a mirror, with no reflection at its front, absorbs 28.0. With only the radiative loss of a perfect absorber with that gap, a film's efficiency would be 23.4%. That is as uncertain as the absorption near the edge.", "The shift exceeds the gap that it corrects, so the strength of the absorption near the edge is uncertain. Where that absorption is strong, the index is uncertain too, even at long wavelengths. In a magnet one shift for all transitions is crude, and those within an ion's own shell, which colour many such crystals, are missing.", "The order of its spins splits polarisations that the given structure makes alike, so the spread of the onsets is unsure, and the birefringence may owe something to that order.", "The remaining notes are on the crystal's structure and ground state.", "The magnetic order is undecided, since the lowest states are too close to rank with confidence.", "The gap depends on the order: in r²SCAN+U and on the same k-points, another state, with a net moment of 4.0 μB per formula unit, has a gap that is 0.13 eV narrower."]}, "run_times": {"this_property": ["HSE06 single point with band energies (28 atoms, 12 k-points, bands at 9 k-points, spin-polarised): 34 s on 32 vCPUs (Intel Xeon).", "r²SCAN+U single point with independent-particle optics (28 atoms, 90 k-points, 217 bands, k·p interpolation between the k-points, spin-polarised): 3.6 min on 16 vCPUs (Intel Xeon).", "r²SCAN+U single point with independent-particle optics (28 atoms, 90 k-points, 1 k-point for the optics, 45 empty bands, spin-polarised): 70 s on 16 vCPUs (Intel Xeon).", "Together these used 95 vCPU-minutes."]}}